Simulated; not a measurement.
{"molecule": "HfCp(OH)3", "what": "The cross section and rate for the ionisation of (cyclopentadienyl)trihydroxohafnium by electrons, with its polarisability, in the gas", "formula": "C5H8HfO3", "ligands": {"Cp": "cyclopentadienyl", "OH": "hydroxo"}, "about": "Each species is calculated as one molecule in vacuum, in its lowest form found. Molecules are chosen to fill series, and some have never been made.", "series": ["The ions of MCp(OH)3, in the gas", "The ions of Hf(OH)3X, in the gas", "The ions of HfCpX3, in the gas", "The ions of HfCp₄₋ₙ(OH)ₙ, in the gas", "The ions of HfCp(OH)ₙ, in the gas"], "method": {"structure": "The lowest form found of the neutral, a singlet, from starts that the learned potential OrbMol-v2 proposed. It was relaxed in ωB97X-D3(BJ), in PySCF.", "cross_section": "The binary-encounter-Bethe (BEB) model of Kim and Rudd (Phys. Rev. A 50, 3954), a formula with no fitted constant, on the binding and kinetic energies of Hartree–Fock orbitals from PySCF 2.15.1. Those are in def2-TZVP. The level with the largest share (99%) of the orbital that ωB97X-D3(BJ)'s ion lacks is moved to ωB97M-V's vertical ionisation energy, as is any that lies above that, and the others keep Hartree–Fock's energies, which are often too deep. The rates depend strongly on those levels, so they're rougher than the peak. It's the total over all the ions that a collision gives, but leaves out excitation followed by autoionisation. Orbitals of like energies are listed together. Atoms beyond Ne have that basis uncontracted, and SBKJC core potentials, after Huo and Kim (Chem. Phys. Lett. 319, 576). Ionisation from those cores is left out.", "on_G₀W₀'s_levels": "The same sum, on ωB97X-D3(BJ)'s orbitals in that basis, with their binding energies from PySCF's G₀W₀ (density-fitted, by analytic continuation), and with no level moved. Each estimates a band of the photoelectron spectrum, without spin–orbit coupling, though beyond about 20 eV a real band often breaks up into satellites. Levels that DFT puts deeper than 40 eV only keep DFT's energies, and are marked so. A level's make-up is Löwdin's, in the free atoms' orbitals.", "dipole_and_polarisability": "ωB97M-V without its VV10 term, in PySCF, with all electrons in x2c-TZVPPall and diffuse functions. The polarisability is the electronic part alone, from the dipole in small static fields."}, "checks_against_measurements": ["On 1 measured peak cross section of a transition metal's compound, BEB on Hartree–Fock's levels is off by 0.30 Å² (2.0%), but that is too few to judge. BEB on G₀W₀'s levels is off by 9.7%.", "The rates, and the cross sections away from the peak, aren't checked.", "On 23 measured first photoelectron bands of transition metals' compounds (mostly closed shells), G₀W₀ is off by a mean of 0.25 eV (2.6%) and at most 0.7 eV, which passes the limit of 5% that was set beforehand. Their deeper levels aren't checked.", "On 16 measured polarisabilities (of hydrides, halides, three metallocenes and OsO4), ωB97M-V is off by a mean of 0.31 Å³ (3.6%), which passes the limit of 6% that was set beforehand, as do its trends. It had no case like this one, so this counts as unchecked."], "vertical_ionisation_energy_eV": {"ωB97M-V": 9.06, "PBE0-D3(BJ)": 8.91, "r²SCAN-D4": 8.7, "B2GP-PLYP-D3(BJ)": 9.08}, "Hartree–Fock_orbitals_[binding_eV,kinetic_eV,electrons]": [[9.4, 31.4, 4, "moved to the ionisation energy"], [12.3, 60.3, 2], [12.6, 58.0, 4], [13.5, 53.5, 6], [14.7, 36.7, 4], [15.0, 28.5, 2], [15.4, 34.4, 4], [17.8, 53.1, 6], [19.6, 25.9, 2], [20.5, 35.7, 4], [26.6, 41.3, 4], [32.3, 39.3, 2], [34.2, 73.6, 6], [44.9, 43.2, 6], [81.3, 33.1, 2], [306.0, 435.9, 10], [558.1, 794.4, 6]], "BEB_cross_section_Å²": {"10 eV": 0.319, "12 eV": 1.01, "15 eV": 2.54, "20 eV": 6.34, "30 eV": 12.3, "50 eV": 17.7, "70 eV": 19.3, "100 eV": 19.2, "200 eV": 15.8, "500 eV": 9.56, "1000 eV": 5.87}, "its_peak": {"eV": 82, "Å²": 19.4}, "BEB_rate_coefficient_for_Maxwellian_electrons_m³_per_s": {"kT = 2 eV": {"value": 5.3e-16, "with_the_methods'_highest_and_lowest_ionisation_energies": [5.3e-16, 6.6e-16]}, "kT = 3 eV": {"value": 3.9e-15, "with_the_methods'_highest_and_lowest_ionisation_energies": [3.9e-15, 4.4e-15]}, "kT = 5 eV": {"value": 2.4e-14, "with_the_methods'_highest_and_lowest_ionisation_energies": [2.4e-14, 2.6e-14]}, "kT = 10 eV": {"value": 1.3e-13, "with_the_methods'_highest_and_lowest_ionisation_energies": [1.3e-13, 1.3e-13]}}, "on_G₀W₀'s_levels": {"G₀W₀_levels_[binding_eV,kinetic_eV,electrons,make-up]": [[9.1, 36.5, 4, "78% C 2p"], [10.7, 62.2, 2, "99% O 2p"], [11.0, 56.5, 4, "88% O 2p"], [11.9, 53.3, 6, "81% O 2p"], [13.4, 37.2, 4, "78% C 2p"], [13.5, 30.5, 2, "82% C 2p"], [14.0, 35.3, 4, "70% C 2p, 27% H 1s"], [16.2, 54.1, 6, "67% O 2p"], [17.8, 26.3, 2, "56% C 2p, 30% H 1s"], [18.3, 36.5, 4, "49% C 2p, 25% C 2s"], [22.8, 42.0, 4, "54% C 2s, 29% C 2p"], [27.3, 40.5, 2, "61% C 2s, 23% C 2p"], [29.4, 74.2, 6, "72% O 2s"], [40.8, 43.0, 6, "94% Hf 5p", "DFT's"], [72.8, 33.6, 2, "97% Hf 5s", "DFT's"], [279.9, 435.4, 10, "99% C 1s", "DFT's"], [521.9, 793.8, 6, "100% O 1s", "DFT's"]], "BEB_cross_section_Å²": {"10 eV": 0.261, "12 eV": 1.16, "15 eV": 3.62, "20 eV": 8.32, "30 eV": 15.1, "50 eV": 21.0, "70 eV": 22.5, "100 eV": 22.2, "200 eV": 18.1, "500 eV": 10.8, "1000 eV": 6.62}, "its_peak": {"eV": 78, "Å²": 22.6}, "BEB_rate_coefficient_for_Maxwellian_electrons_m³_per_s": {"kT = 2 eV": 6.5e-16, "kT = 3 eV": 4.9e-15, "kT = 5 eV": 3.1e-14, "kT = 10 eV": 1.6e-13}, "agreement": "Its first level, at 9.13 eV, is 1% above ωB97M-V's vertical ionisation energy without its spin–orbit shift. Its peak is 16% above that on Hartree–Fock's levels, and its rate at kT = 3 eV is 27% above theirs."}, "in_ωB97M-V": {"dipole_moment_D": 2.32, "mean_polarisability_Å³": 15.0}, "atoms_in_ωB97X-D3(BJ)_Å": "Hf 0.000 0.000 0.000; C -1.403 1.878 -0.933; C -0.970 1.108 -2.046; C 0.435 1.247 -2.152; C 0.875 2.087 -1.097; C -0.266 2.487 -0.353; H -2.430 1.968 -0.577; H -1.606 0.505 -2.694; H 1.071 0.764 -2.893; H 1.907 2.372 -0.892; H -0.262 3.125 0.530; O 1.324 -1.276 -0.634; H 1.986 -1.635 -1.218; O 0.565 0.450 1.807; H 0.819 1.038 2.513; O -1.628 -1.045 0.228; H -2.554 -1.211 0.070", "run_times": ["ωB97X-D3(BJ) relaxations of a neutral species, with its vibrations, and its single points in four functionals and with spin–orbit coupling, and its ions at that structure, its Hartree–Fock orbitals and its dipole in small fields, in PySCF (17 atoms): 1,024 s on 8 vCPUs (AMD EPYC).", "ωB97X-D3(BJ) single points of a neutral and its cation, with the neutral's Hartree–Fock orbitals and G0W0 levels, in PySCF (17 atoms): 121 s on 8 vCPUs (AMD EPYC)."]}